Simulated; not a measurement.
{"formula": "NbN", "space_group": "Fm-3m", "property": "the elastic constants, and the bulk, shear and Young's moduli", "method": {"name": "small strains, starting from the crystal as relaxed in LAK", "program": "VASP 6.6.1", "run_in": "LAK", "as_run": ["VASP strained the relaxed crystal, in LAK."], "in_general": "The cell is strained slightly along each independent direction, its atoms are relaxed, and the elastic constants are read from the stresses, in the ground state's own method and magnetic order. The moduli are Hill's means for a dense polycrystal at 0 K. They say how a perfect crystal gives at first, and nothing of when it yields or breaks. Our DFT code, VASP or ABINIT gives the forces and stresses, and our own scripts fit the constants to them. Outside our DFT code they also relax the atoms, and they correct VASP's stress for its cutoff."}, "notes": ["VASP strained the relaxed crystal, in LAK."], "caution": "Some of these results are doubtful; see the notes after them.", "structure": {"cell": {"a": 4.45}, "sites": [["Nb", "4a", 0, 0, 0], ["N", "4b", 0.5, 0.5, 0.5]], "relaxed_in": "LAK", "starting_structure": "a measured one from the Crystallography Open Database"}, "values": {"bulk_modulus_in_GPa": 302, "shear_modulus_in_GPa": 125, "Young's_modulus_in_GPa": 329}, "notes_on_the_results": {"notes": ["Elastic constants in GPa (atoms relaxed under strains of about 2%): C₁₁ = 652, C₁₂ = 126, C₄₄ = 71.9.", "A polycrystal, by Hill's mean: bulk modulus 302 GPa, shear modulus 125 GPa, Young's modulus 329 GPa, Poisson's ratio 0.32. The crystal is so anisotropic that the mean is only a rough guide, since Reuss's and Voigt's bounds put the shear modulus between 101 and 148 GPa."]}, "run_times": {"this_calculation": ["The learned potential PET-OMat, finite-difference Hessian to precondition DFT's relaxation, 2 runs (2 atoms): 1 s each on 4 vCPUs (AMD EPYC).", "VASP, LAK relaxation in a fixed cell for the elastic constants, 2 runs (2 atoms, 26×26×26 k-mesh, 1 step): 93 s to 2.7 min each on 16 vCPUs (AMD EPYC).", "Together these used 69 vCPU-minutes."]}}